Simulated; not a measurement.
{"formula": "C12H8Br2MnN4", "space_group": "Pnnm", "property": "magnetic ordering temperature, exchange couplings and magnons", "method": {"name": "r²SCAN+rVV10 fit to collinear orders' energies, with a classical Monte Carlo", "program": "The DFT code and UppASD 6.0.2", "known_error": "On insulators in our tests, it came within a quarter of the measured ordering temperature for 8 of 17, and was mostly too high."}, "notes": ["These values belong to the calculated collinear order, which may well not be the real one, and another order would have others.", "The couplings are from the energies of collinear orders, with the relaxed crystal held. 11 runs were made, in cells of up to 108 atoms. The k-meshes have 9 to 18 points.", "The model leaves out anisotropy, which can hold a collinear order against a small gain.", "The Curie–Weiss temperature is much rougher than an ordering temperature, and can have the wrong sign where couplings compete.", "A coupling's neighbours are the number of such pairs that an atom of its first site has, on average.", "With the same couplings, quantum spins S would have mean-field and Curie–Weiss temperatures (S + 1)/S times as large as these classical ones.", "For Cr, Mn, Fe and Ni, r²SCAN's couplings are about 1.2 to 2.2 times too strong (judging by Alaei et al., arXiv:2504.15764). Classical spins order too low, which partly hides that in the temperature.", "The remaining notes are on the crystal's structure and ground state.", "Without a U, the gap in r²SCAN+rVV10 of a compound with moments on an open d shell can be several times too narrow.", "r²SCAN+rVV10 can choose the wrong magnetic order, or give one to a crystal that really has none."], "caution": "Some of these results are doubtful; see the notes after them.", "structure": {"cell": {"a": 7.034, "b": 27.016, "c": 3.757}, "sites": [["Mn", "2a", 0, 0, 0], ["C", "4g", -0.0037, 0.2032, 0], ["C", "4g", 0.0423, 0.1147, 0], ["C", "4g", 0.1221, 0.162, 0], ["C", "4g", 0.3201, 0.1669, 0], ["C", "4g", 0.3371, 0.0783, 0], ["C", "4g", 0.4273, 0.1239, 0], ["N", "4g", 0.1151, 0.7653, 0], ["N", "4g", 0.1474, 0.0737, 0], ["H", "4g", 0.1103, 0.8904, 0], ["H", "4g", 0.3848, 0.2031, 0], ["H", "4g", 0.418, 0.0442, 0], ["H", "4g", 0.4191, 0.8746, 0], ["Br", "4g", 0.2604, 0.4669, 0]], "relaxed_in": "r²SCAN+rVV10", "starting_structure": "a measured one from the Crystallography Open Database"}, "values": {"neel_temperature_K": null, "mean_field_temperature_K": null, "curie_weiss_temperature_K": -21, "model_keeps_the_order": false, "magnon_bandwidth_meV": null, "mean_spins_with_what_they_induce_μB": {"Mn": 5.0}, "chief_couplings": [{"pair": "Mn–Mn", "distance_Å": 3.76, "neighbours": 2, "spins": "opposed", "J_meV": -2.51}, {"pair": "Mn–Mn", "distance_Å": 7.03, "neighbours": 2, "spins": "parallel", "J_meV": -0.23}]}, "ground_state": {"method": "r²SCAN+rVV10", "program": "dft", "energy_above_hull_meV_per_atom": 280, "magnetic_order": "antiferromagnetic"}, "notes_on_the_results": {"notes": ["They are fitted to E = −Σ J e·e over pairs of unit vectors, so a positive J favours parallel spins. There are 3 couplings, out to 14.1 Å, which take in those of longer bonds. Of the couplings, 1 is too small to tell from none, and taken as none. The fit has no separate term for one bond within that reach. The fit misses the energies by 0.19 meV per spin, where those energies span 5.5 meV per spin. So large a misfit could hide weak couplings that matter, so the results are rough.", "All of one atom's couplings add up to: Mn +4.57 meV. In such a sum each counts as positive where it favours this order. In the model, parallel spins lie 5.0 meV per spin above this order, with the structure held.", "Cooled in UppASD, the model ends in a spiral or canted state, 0.45 meV per spin below this order. That gain is 16.5% of the cooled state's energy. In that state the Mn–Mn pairs at 7.03 Å that are parallel in this order have a mean cosine of −1.00.", "In a classical Monte Carlo (UppASD) the cooled state orders at 5.5 K, against 21 K in mean field. Since that state isn't the collinear order that was calculated, neither of its temperatures is given as a value. In one direction its order has next to no stiffness, since its layers or chains are hardly coupled or since couplings cancel, and a lone layer or chain of such spins never quite orders. So the Monte Carlo's figure is only an estimate: the temperature at which the order spreads across the finite sample that was simulated, or across one of its layers. Whether and where the real crystal orders would depend on its anisotropy and on quantum fluctuations, which are left out.", "The remaining notes are on the crystal's structure and ground state.", "Its volume ends 5% smaller than in the measured structure from which it began. The calculation leaves out thermal and zero-point expansion."]}, "run_times": {"this_property": ["r²SCAN+rVV10 single point, 11 runs (spin-polarised): from 16 s (54 atoms, 18 k-points) to 48 s (108 atoms, 18 k-points) on 16 vCPUs (AMD EPYC), summing to 5.6 min.", "UppASD, classical Heisenberg Monte Carlo temperature scan with the model's ground state (4 spins and 8 couplings per cell, supercells of some thousands of spins): 29 s on 16 vCPUs (Intel Xeon).", "Together these used 97 vCPU-minutes."]}}